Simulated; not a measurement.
{"material": "amorphous La₂O₃", "defect": "Co in place of La", "method": "These results are calculated by density functional theory, in the hybrid HSE06 unless a key names another functional. The film is modelled by 6 periodic cells, with no surface, which were chosen from 9 for a low energy and a wide gap. First the learned potential PET-MAD-S 1.6 quenched them from the melt at about 400 K/ps, with springs to keep hot anions from pairing. r²SCAN then aged each by keeping whichever of over 100 local disturbances lowered it, and r²SCAN+rVV10 relaxed it to zero stress. Plain r²SCAN then relaxed its atoms once more. Each site is a random La atom of a cell. The film only relaxes about the defect, and isn't melted or annealed with it, so an impurity that was there during growth may be bonded otherwise. Our plane-wave PAW DFT code relaxed each charge at fixed volume and spin, first in r²SCAN (500 eV) from distorted starts and from the neighbouring charges' structures, and then in HSE06 (450 eV) from the best of those, at Γ. Spin–orbit coupling and zero-point motion are left out. Charged cells have Kumagai and Oba's correction, and vertical levels that of Gake et al., both in our own code, with the film's dielectric constants from perturbation theory in r²SCAN, at Γ in one to three of its cells.", "known_error": "In our tests, mostly on vacancies, H and main-group guests in oxides and nitrides, a site's thermodynamic level in HSE06 moved by 0.05 eV in VASP at the same structures (root mean square), by 0.2 in a cell four times as large, and by 0.2 with 60% more starts, which moved a mean of six sites by 0.1. Most hardly moved, and a few by 1 eV or more. Those starts moved HSE06's vertical levels by 0.4 eV, and formation energies in both HSE06 and r²SCAN by 0.2, apart from two sites in Si₃N₄. Where we compared them, HSE06's gaps of such cells lay from about 1.5 eV under measured ones (SiO₂ and AlN) to about 1 over (Nb₂O₅), so whether a level near an edge is in a real film's gap isn't settled.", "check_against_measurements": "In HSE06, eleven vertical levels in amorphous oxides were 0.9 eV from measured absorption, photoemission and detrapping energies (root mean square), which misses our bar of 0.6, though an absorption also has the attraction that these leave out. The error in a change was 1.2 eV, against 2.1 for predicting none. HSE06's thermodynamic levels in two silicate glasses failed against redox potentials in melts: under 80% of pairs were in order, and changes were worse than predicting none. A melt compensates each charge and these cells don't, and the errors follow the defect's charge, by about 1 eV for each unit.", "definitions": "A level is the Fermi level at which two relaxed charges are equal in energy, whatever barrier lies between them. A vertical level keeps the atoms of its first charge, and has no attraction between electron and hole. Each method's edges are its own highest filled and lowest empty levels of the same cell with nothing added. They can be tail states, and they and the film's own traps can lie on the miscoordinated atoms that a fast quench leaves. U is the level at which a charge gains an electron less that at which it loses one. It is given only at sites where every carrier is on or beside the defect, and the spin on the Co changes in both steps with no bond between anions made or broken, so its mean needn't be the difference of the mean levels. A carrier counts as spread if under about half of it lies in a sphere of 15 atoms' volume. So small a cell can't hold a shallow, hydrogen-like state. A state with no unpaired electron is spin-restricted. Each method has its own state of each charge, which is the lowest that it found, except that one with a spread carrier has to be 0.7 eV lower to count, and one with a carrier trapped elsewhere 0.5 eV. Charges that weren't tried can be lower, as the film itself can trap further carriers. A bond is any contact within 0.45 Å of the covalent radii's sum that no third atom bridges at over 80°. Formation energies have the Fermi level at the method's own valence edge, and exchange atoms with fcc Co and double hcp La. They leave out what the glass itself gained, where undoing the defect shows a gain. If the Co held all the change, its formal valence would be the charge plus 3. An atom's spin or share is that in its Voronoi cell.", "charges_tried": ["+1", "0", "−1", "−2"], "site": "5 of 6", "place_angstrom": [1.57, 3.12, 1.08], "bonds_of_the_La_that_was_there_in_r2scan": "O at 2.34, O at 2.42, O at 2.44, O at 2.45, O at 2.56, O at 2.60 Å", "the_host_cells_atoms_by_number_of_bonds_in_r2scan": {"La": {"5": 8, "6": 17, "7": 15, "8": 2}, "O": {"3": 3, "4": 47, "5": 12, "6": 1}}, "structure_before_relaxing_made_from_the_r2scan_host": {"lattice_angstrom": [[12.421, 0.421, 0.186], [0.425, 12.312, 0.241], [0.185, 0.238, 12.143]], "positions_angstrom": {"La1": [4.16, 7.69, 5.84], "La2": [9.65, 11.9, 9.86], "La3": [10.95, 7.91, 4.19], "La4": [7.41, 8.99, 4.88], "La5": [1.46, 9.87, 4.12], "La6": [0.98, 8.54, 7.6], "La7": [1.62, 6.64, 2.17], "La8": [3.49, 9.17, 10.96], "La9": [10.35, 8.55, 9.67], "La10": [2.48, 11.75, 0.96], "La11": [3.89, 10.97, 7.68], "La12": [0.43, 1.17, 6.45], "La13": [2.88, 1.97, 9.9], "La14": [11.09, 0.85, 3.43], "La15": [5.96, 11.67, 10.76], "La16": [8.38, 11.49, 2.75], "La17": [4.83, 6.02, 12.04], "La18": [8.47, 5.75, 6.68], "La19": [6.52, 2.39, 9.13], "La20": [6.88, 8.6, 8.55], "La21": [10.77, 6.17, 0.32], "La22": [4.8, 8.68, 2.32], "La23": [4.47, 5.54, 8.35], "La24": [11.04, 4.44, 4.1], "La25": [4.81, 12.5, 3.65], "La26": [1.34, 4.95, 6.2], "La27": [11.62, 10.38, 1.04], "La28": [1.58, 5.58, 10.2], "La29": [1.01, 11.6, 9.94], "La30": [7.2, 2.44, 3.92], "La31": [7.65, 8.65, 12.23], "La32": [7.83, 6.08, 2.73], "La33": [10.48, 10.85, 6.29], "La34": [9.29, 2.31, 6.63], "La35": [8.09, 5.39, 10.48], "La36": [11.13, 4.41, 8.86], "La37": [4.08, 2.4, 6.28], "La38": [5.24, 2.47, 0.69], "La39": [7.07, 12.0, 6.69], "La40": [11.02, 2.14, 12.18], "La41": [4.62, 4.96, 3.65], "O42": [3.0, 7.71, 3.79], "O43": [6.21, 4.19, 10.94], "O44": [0.93, 1.55, 11.61], "O45": [8.65, 6.51, 12.48], "O46": [6.22, 6.57, 7.38], "O47": [10.91, 5.13, 6.61], "O48": [0.17, 11.58, 5.33], "O49": [8.94, 6.93, 8.77], "O50": [10.26, 6.12, 2.58], "O51": [5.58, 9.43, 6.55], "O52": [8.47, 3.92, 8.38], "O53": [4.4, 3.28, 8.46], "O54": [2.92, 3.92, 11.28], "O55": [3.86, 4.99, 5.91], "O56": [12.84, 6.0, 4.26], "O57": [6.54, 7.21, 10.6], "O58": [2.16, 9.82, 9.03], "O59": [6.74, 2.1, 6.32], "O60": [6.37, 0.97, 2.03], "O61": [1.81, 2.81, 5.64], "O62": [5.86, 7.16, 4.21], "O63": [1.36, 10.24, 11.85], "O64": [5.23, 9.75, 0.22], "O65": [5.13, 9.86, 9.39], "O66": [8.86, 0.67, 4.42], "O67": [4.46, 12.48, 5.9], "O68": [12.52, 8.84, 2.68], "O69": [11.47, 10.37, 8.65], "O70": [3.43, 11.86, 10.85], "O71": [0.65, 5.27, 0.39], "O72": [5.96, 6.87, 1.39], "O73": [3.56, 6.82, 10.21], "O74": [2.58, 9.47, 6.21], "O75": [9.76, 10.01, 4.17], "O76": [1.96, 0.55, 8.1], "O77": [4.83, 2.62, 4.08], "O78": [1.05, 4.01, 8.54], "O79": [11.15, 2.11, 8.19], "O80": [6.52, 4.14, 2.39], "O81": [6.75, 11.35, 4.43], "O82": [8.04, 13.15, 10.68], "O83": [10.39, 4.28, 11.19], "O84": [0.61, 11.32, 2.32], "O85": [4.95, 1.61, 10.93], "O86": [12.11, 9.07, 5.85], "O87": [11.63, 2.87, 2.13], "O88": [8.2, 9.97, 10.22], "O89": [8.64, 4.17, 4.69], "O90": [7.45, 9.22, 2.36], "O91": [10.29, 12.47, 1.75], "O92": [10.29, 8.6, -0.15], "O93": [3.28, 4.7, 1.86], "O94": [2.38, 6.64, 7.57], "O95": [11.16, 2.42, 5.19], "O96": [3.21, 1.4, 1.52], "O97": [11.44, 12.35, 11.29], "O98": [5.79, 12.6, 8.54], "O99": [9.22, 12.53, 7.67], "O100": [3.27, 7.61, 0.82], "O101": [3.46, 10.71, 2.91], "O102": [8.82, 7.14, 4.86], "O103": [11.84, 6.82, 9.96], "O104": [8.43, 9.8, 6.94], "Co105": [1.57, 3.12, 1.08]}}, "gap_in_hse06_ev": 4.7, "gap_in_r2scan_ev": 3.69, "levels": [{"charges": "+1/0", "above_valence_edge_in_hse06_ev": 0.5, "below_conduction_edge_in_hse06_ev": 4.2, "above_valence_edge_in_r2scan_ev": 0.18}, {"charges": "0/−1", "above_valence_edge_in_hse06_ev": 1.32, "below_conduction_edge_in_hse06_ev": 3.38, "above_valence_edge_in_r2scan_ev": 0.96}, {"charges": "−1/−2", "above_valence_edge_in_hse06_ev": 3.2, "below_conduction_edge_in_hse06_ev": 1.5, "above_valence_edge_in_r2scan_ev": 2.35}], "vertical_levels": [{"from_charge": "+1", "to_charge": "0", "above_valence_edge_in_hse06_ev": 1.94, "below_conduction_edge_in_hse06_ev": 2.75}, {"from_charge": "0", "to_charge": "−1", "above_valence_edge_in_hse06_ev": 2.41, "below_conduction_edge_in_hse06_ev": 2.28}, {"from_charge": "−1", "to_charge": "0", "above_valence_edge_in_hse06_ev": 0.22, "below_conduction_edge_in_hse06_ev": 4.48}, {"from_charge": "−1", "to_charge": "−2", "above_valence_edge_in_hse06_ev": 4.16, "below_conduction_edge_in_hse06_ev": 0.53}, {"from_charge": "−2", "to_charge": "−1", "above_valence_edge_in_hse06_ev": 2.1, "below_conduction_edge_in_hse06_ev": 2.6}], "u_by_charge_in_hse06_ev": {"0": 0.82, "−1": 1.87}, "gained_by_the_glass_itself_in_hse06_ev": 0.7, "gained_by_the_glass_itself_in_r2scan_ev": 0.39, "states_in_hse06": [{"charge": "+1", "unpaired_electrons": 5, "carriers": "on or beside the defect", "lowest_of_the_charges_tried_at_fermi_levels": "below 0.50 eV", "formation_energy_in_r2scan_ev": 6.07, "correction_included_in_hse06_ev": -0.02, "bonds_of_the_added_Co": "O at 1.76, O at 1.78, O at 1.82, O at 1.82 Å", "atoms_with_most_spin": [{"atom": "Co105", "spin": 3.25}, {"atom": "O93", "spin": 0.47, "from_the_added_atom_angstrom": 1.8, "bonds": "Co at 1.76, La at 2.50, La at 2.55 Å"}, {"atom": "O44", "spin": 0.44, "from_the_added_atom_angstrom": 1.8, "bonds": "Co at 1.78, La at 2.56, La at 2.77, La at 2.83 Å"}, {"atom": "O54", "spin": 0.41, "from_the_added_atom_angstrom": 1.8, "bonds": "Co at 1.82, La at 2.61, La at 2.75, La at 2.77, La at 2.82 Å"}], "other_minima": [{"uncorrected_energy_over_this_in_hse06_ev": 0.45, "unpaired_electrons": 3}], "unpaired_electrons_tried_in_either_method": [1, 3, 5], "starts": {"HSE06": 4, "r²SCAN": 28}, "largest_force_ev_per_angstrom": 0.017, "relaxed_positions_of_atoms_that_moved_over_0.15_angstrom": {"La1": [3.97, 7.55, 5.34], "La2": [9.7, 11.5, 10.0], "La3": [10.7, 7.97, 4.02], "La4": [7.28, 9.15, 5.1], "La6": [0.98, 8.35, 7.48], "La7": [1.41, 6.7, 1.97], "La8": [3.28, 9.06, 10.8], "La9": [10.85, 8.12, 10.06], "La11": [3.93, 10.61, 7.4], "La12": [0.77, 1.08, 6.05], "La13": [2.92, 2.19, 10.04], "La14": [10.94, 0.83, 3.47], "La15": [5.84, 11.61, 10.56], "La16": [8.3, 11.56, 2.85], "La17": [5.2, 6.08, 11.83], "La18": [8.7, 5.73, 6.86], "La19": [6.67, 2.6, 9.19], "La20": [6.89, 8.49, 8.71], "La21": [10.73, 5.35, 0.78], "La22": [4.74, 8.74, 2.01], "La23": [4.51, 5.52, 7.87], "La24": [10.68, 4.41, 4.07], "La25": [4.75, 12.33, 3.82], "La26": [0.86, 5.08, 5.95], "La27": [11.67, 10.51, 0.92], "La28": [1.73, 5.68, 10.46], "La29": [1.07, 11.75, 9.63], "La30": [7.06, 2.43, 4.27], "La31": [8.05, 8.69, 12.28], "La32": [7.22, 6.0, 3.23], "La33": [10.56, 10.59, 6.46], "La34": [9.59, 2.18, 6.74], "La35": [8.35, 5.45, 10.29], "La36": [11.43, 4.06, 8.96], "La37": [3.98, 1.85, 6.74], "La38": [5.51, 2.44, 0.72], "La39": [7.44, 12.09, 7.1], "La40": [11.13, 2.07, 12.32], "La41": [3.73, 3.92, 3.81], "O42": [2.8, 7.84, 3.39], "O43": [6.64, 4.13, 11.22], "O44": [1.23, 2.12, 12.3], "O45": [9.56, 6.86, 11.68], "O46": [6.7, 5.99, 8.08], "O47": [11.08, 4.96, 6.71], "O48": [0.0, 11.48, 5.27], "O49": [9.3, 7.02, 8.78], "O50": [9.57, 6.12, 2.6], "O51": [5.45, 8.85, 6.69], "O52": [8.91, 3.79, 8.5], "O54": [3.44, 3.96, 11.89], "O55": [4.52, 5.21, 5.45], "O56": [12.39, 6.13, 4.07], "O57": [6.83, 7.26, 10.74], "O58": [2.13, 9.88, 8.8], "O59": [6.97, 2.1, 6.73], "O60": [6.39, 1.01, 2.3], "O61": [2.06, 3.16, 5.59], "O62": [5.83, 7.74, 3.94], "O64": [4.36, 10.13, 0.11], "O65": [4.98, 9.76, 9.39], "O66": [8.82, 0.86, 4.54], "O67": [3.41, 12.34, 5.69], "O68": [12.36, 8.93, 2.62], "O69": [11.39, 10.03, 8.71], "O70": [3.0, 12.33, 10.78], "O71": [0.13, 6.17, -0.01], "O72": [6.29, 6.94, 1.3], "O73": [3.78, 6.63, 9.89], "O74": [2.52, 9.32, 5.98], "O75": [9.53, 10.01, 4.28], "O76": [2.06, 0.92, 8.0], "O77": [4.77, 2.11, 4.6], "O78": [1.19, 3.73, 9.5], "O79": [11.62, 2.02, 8.02], "O80": [5.86, 4.05, 2.65], "O81": [6.62, 11.47, 4.9], "O82": [7.86, 12.87, 9.84], "O83": [10.47, 4.02, 11.19], "O84": [0.59, 11.53, 2.21], "O85": [5.12, 1.59, 10.94], "O86": [12.02, 8.83, 5.76], "O87": [10.75, 3.09, 2.13], "O88": [7.74, 10.06, 10.38], "O89": [8.5, 4.18, 4.89], "O90": [7.11, 9.79, 1.98], "O92": [10.04, 9.53, -0.41], "O93": [1.88, 4.2, 2.14], "O94": [2.38, 6.48, 6.92], "O95": [11.37, 2.47, 5.06], "O96": [3.36, 1.75, 1.83], "O97": [11.58, 12.54, 11.16], "O98": [5.43, 12.41, 8.22], "O99": [9.72, 12.37, 7.73], "O100": [3.29, 7.25, 0.55], "O102": [8.6, 7.19, 5.05], "O103": [12.65, 7.0, 9.18], "O104": [8.27, 9.85, 7.16], "Co105": [2.23, 2.91, 1.01]}}, {"charge": "0", "unpaired_electrons": 4, "carriers": "on or beside the defect", "lowest_of_the_charges_tried_at_fermi_levels": "above 0.50 eV and below 1.32 eV", "formation_energy_in_r2scan_ev": 6.25, "bonds_of_the_added_Co": "O at 1.75, O at 1.76, O at 1.77 Å", "atoms_with_most_spin": [{"atom": "Co105", "spin": 2.96}, {"atom": "O54", "spin": 0.34, "from_the_added_atom_angstrom": 1.8, "bonds": "Co at 1.76, La at 2.58, La at 2.64, La at 2.72, La at 3.04 Å"}, {"atom": "O96", "spin": 0.33, "from_the_added_atom_angstrom": 1.8, "bonds": "Co at 1.77, La at 2.63, La at 2.71, La at 2.87, La at 3.10 Å"}, {"atom": "O93", "spin": 0.33, "from_the_added_atom_angstrom": 1.8, "bonds": "Co at 1.75, La at 2.47, La at 2.56, La at 2.71 Å"}], "other_minima": [{"uncorrected_energy_over_this_in_hse06_ev": 0.35, "unpaired_electrons": 4}, {"uncorrected_energy_over_this_in_hse06_ev": 0.84, "unpaired_electrons": 4}], "unpaired_electrons_tried_in_either_method": [0, 2, 4], "starts": {"HSE06": 5, "r²SCAN": 24}, "largest_force_ev_per_angstrom": 0.05, "relaxed_positions_of_atoms_that_moved_over_0.15_angstrom": {"La1": [3.76, 7.43, 5.32], "La2": [9.65, 11.24, 9.91], "La3": [10.63, 7.95, 3.87], "La4": [7.23, 8.93, 5.36], "La5": [1.34, 9.87, 3.91], "La6": [1.03, 8.61, 7.46], "La7": [1.34, 6.82, 1.72], "La8": [3.07, 9.34, 10.68], "La9": [11.33, 7.96, 10.31], "La10": [2.6, 11.84, 0.86], "La11": [4.1, 10.58, 7.27], "La12": [0.94, 0.94, 6.09], "La13": [3.0, 2.44, 9.97], "La14": [10.92, 0.81, 3.49], "La15": [5.81, 11.71, 10.56], "La16": [8.22, 11.47, 2.99], "La17": [5.39, 6.12, 11.82], "La18": [9.44, 5.63, 6.79], "La19": [6.89, 2.6, 9.27], "La20": [6.79, 8.54, 8.96], "La21": [10.67, 5.41, 1.04], "La22": [4.76, 8.85, 2.0], "La23": [5.13, 5.72, 7.85], "La24": [12.25, 4.18, 4.1], "La25": [4.8, 12.35, 3.87], "La26": [1.63, 4.54, 6.88], "La27": [11.62, 10.64, 0.86], "La28": [2.17, 6.04, 10.41], "La29": [0.96, 12.2, 9.78], "La30": [7.25, 2.55, 4.34], "La31": [8.25, 8.57, 12.45], "La32": [7.28, 6.12, 3.22], "La33": [10.58, 10.48, 6.41], "La34": [9.8, 2.12, 6.77], "La35": [8.62, 5.44, 10.23], "La36": [11.61, 3.83, 9.41], "La37": [4.34, 1.98, 6.77], "La38": [5.68, 2.46, 0.76], "La39": [7.56, 12.11, 7.09], "La40": [11.02, 2.03, 12.37], "La41": [3.8, 3.94, 3.8], "O42": [2.77, 7.83, 3.26], "O43": [6.87, 4.13, 11.32], "O44": [0.48, 1.92, 10.85], "O45": [9.74, 6.86, 11.61], "O46": [7.4, 6.11, 8.12], "O47": [11.85, 5.04, 6.29], "O48": [0.02, 11.39, 5.23], "O49": [10.6, 6.12, 8.98], "O50": [9.14, 6.91, 2.19], "O51": [5.37, 8.37, 6.86], "O52": [9.22, 3.61, 8.49], "O53": [4.78, 3.55, 8.57], "O54": [3.46, 4.2, 11.8], "O55": [4.07, 4.96, 5.77], "O56": [11.87, 6.17, 2.97], "O57": [7.13, 7.2, 10.83], "O58": [2.09, 10.54, 8.45], "O59": [6.92, 2.12, 6.76], "O60": [6.4, 0.99, 2.36], "O61": [1.87, 3.07, 4.98], "O62": [5.74, 7.62, 4.06], "O63": [1.41, 10.66, 11.7], "O64": [4.23, 10.25, 0.15], "O65": [4.92, 9.86, 9.38], "O66": [8.74, 0.76, 4.62], "O67": [3.55, 12.44, 5.83], "O68": [12.36, 9.07, 2.5], "O69": [11.21, 9.7, 8.59], "O70": [3.24, 12.55, 10.65], "O71": [0.09, 5.98, -0.23], "O72": [6.19, 7.05, 1.35], "O73": [4.4, 6.66, 9.76], "O74": [2.62, 9.35, 5.84], "O75": [9.35, 9.92, 4.42], "O76": [2.25, 2.09, 7.77], "O77": [4.91, 2.16, 4.54], "O78": [1.36, 4.33, 9.2], "O79": [11.83, 1.85, 8.09], "O80": [6.0, 4.11, 2.67], "O81": [6.43, 11.22, 5.07], "O82": [7.86, 12.78, 9.67], "O83": [10.32, 3.97, 11.41], "O84": [0.58, 11.71, 2.12], "O85": [5.29, 1.71, 10.95], "O86": [12.09, 8.89, 5.58], "O87": [11.14, 3.01, 2.23], "O88": [7.64, 10.06, 10.58], "O89": [8.77, 4.03, 5.19], "O90": [6.97, 9.82, 2.01], "O91": [10.1, 12.28, 1.83], "O92": [10.16, 9.41, -0.47], "O93": [1.9, 4.4, 2.29], "O94": [2.39, 6.67, 7.25], "O95": [11.55, 2.26, 5.15], "O96": [3.29, 1.79, 1.63], "O97": [11.32, 12.45, 11.12], "O98": [5.47, 12.41, 8.16], "O99": [9.83, 12.28, 7.7], "O100": [3.14, 7.25, 0.18], "O102": [8.71, 7.1, 5.1], "O103": [13.66, 8.39, 9.94], "O104": [8.13, 9.8, 7.39], "Co105": [2.5, 3.28, 1.08]}}, {"charge": "−1", "unpaired_electrons": 3, "carriers": "on or beside the defect", "lowest_of_the_charges_tried_at_fermi_levels": "above 1.32 eV and below 3.20 eV", "formation_energy_in_r2scan_ev": 7.21, "correction_included_in_hse06_ev": 0.09, "bonds_of_the_added_Co": "O at 1.83, O at 1.86, O at 1.87 Å", "atoms_with_most_spin": [{"atom": "Co105", "spin": 2.59}, {"atom": "O96", "spin": 0.17, "from_the_added_atom_angstrom": 1.8, "bonds": "Co at 1.83, La at 2.57, La at 2.59, La at 2.69 Å"}, {"atom": "O54", "spin": 0.12, "from_the_added_atom_angstrom": 1.9, "bonds": "Co at 1.87, La at 2.53, La at 2.57, La at 2.62, La at 2.96 Å"}, {"atom": "O93", "spin": 0.12, "from_the_added_atom_angstrom": 1.9, "bonds": "Co at 1.86, La at 2.39, La at 2.45, La at 2.63 Å"}], "other_minima": [{"uncorrected_energy_over_this_in_hse06_ev": 1.05, "unpaired_electrons": 3}, {"uncorrected_energy_over_this_in_hse06_ev": 1.17, "unpaired_electrons": 3}], "unpaired_electrons_tried_in_either_method": [1, 3], "starts": {"HSE06": 6, "r²SCAN": 28}, "largest_force_ev_per_angstrom": 0.013, "relaxed_positions_of_atoms_that_moved_over_0.15_angstrom": {"La1": [3.77, 7.44, 5.34], "La2": [9.66, 11.24, 9.92], "La3": [10.64, 7.95, 3.88], "La4": [7.24, 8.94, 5.37], "La5": [1.34, 9.87, 3.92], "La7": [1.36, 6.77, 1.78], "La8": [3.07, 9.31, 10.69], "La9": [11.34, 7.95, 10.33], "La10": [2.63, 11.84, 0.89], "La11": [4.1, 10.58, 7.28], "La12": [0.94, 0.95, 6.12], "La13": [3.01, 2.49, 10.05], "La14": [10.93, 0.81, 3.5], "La15": [5.8, 11.71, 10.57], "La16": [8.22, 11.47, 2.99], "La17": [5.38, 6.09, 11.83], "La18": [9.45, 5.63, 6.79], "La19": [6.89, 2.6, 9.28], "La20": [6.79, 8.54, 8.97], "La21": [10.66, 5.41, 1.06], "La22": [4.76, 8.84, 2.0], "La23": [5.12, 5.73, 7.88], "La24": [12.32, 4.17, 4.07], "La25": [4.79, 12.38, 3.86], "La26": [1.62, 4.55, 6.9], "La27": [11.64, 10.63, 0.87], "La28": [2.17, 5.99, 10.52], "La29": [0.99, 12.21, 9.81], "La30": [7.24, 2.55, 4.35], "La31": [8.25, 8.57, 12.45], "La32": [7.28, 6.12, 3.24], "La33": [10.58, 10.49, 6.42], "La34": [9.8, 2.12, 6.76], "La35": [8.62, 5.44, 10.23], "La36": [11.61, 3.82, 9.42], "La37": [4.32, 1.98, 6.79], "La38": [5.63, 2.46, 0.77], "La39": [7.55, 12.12, 7.1], "La40": [11.01, 2.03, 12.38], "La41": [3.8, 3.96, 3.81], "O42": [2.78, 7.84, 3.29], "O43": [6.87, 4.14, 11.31], "O44": [0.45, 1.93, 10.83], "O45": [9.74, 6.86, 11.62], "O46": [7.39, 6.11, 8.12], "O47": [11.87, 5.05, 6.27], "O48": [0.02, 11.39, 5.25], "O49": [10.6, 6.13, 8.98], "O50": [9.14, 6.92, 2.19], "O51": [5.38, 8.39, 6.87], "O52": [9.23, 3.61, 8.49], "O53": [4.78, 3.55, 8.59], "O54": [3.53, 4.23, 11.81], "O55": [4.08, 4.98, 5.8], "O56": [11.83, 6.16, 2.99], "O57": [7.12, 7.2, 10.83], "O58": [2.09, 10.53, 8.47], "O59": [6.93, 2.12, 6.78], "O60": [6.42, 1.01, 2.37], "O61": [1.91, 3.04, 5.03], "O62": [5.75, 7.63, 4.07], "O63": [1.41, 10.65, 11.69], "O64": [4.24, 10.24, 0.15], "O65": [4.91, 9.86, 9.39], "O66": [8.76, 0.76, 4.64], "O67": [3.55, 12.44, 5.84], "O68": [12.36, 9.06, 2.52], "O69": [11.21, 9.7, 8.61], "O70": [3.24, 12.58, 10.69], "O71": [0.06, 5.98, -0.19], "O72": [6.19, 7.03, 1.36], "O73": [4.37, 6.67, 9.78], "O74": [2.61, 9.35, 5.86], "O75": [9.36, 9.93, 4.43], "O76": [2.25, 2.07, 7.82], "O77": [4.91, 2.16, 4.57], "O78": [1.35, 4.35, 9.21], "O79": [11.82, 1.85, 8.09], "O80": [6.03, 4.11, 2.71], "O81": [6.45, 11.23, 5.06], "O82": [7.87, 12.77, 9.68], "O83": [10.31, 3.96, 11.42], "O84": [0.59, 11.69, 2.15], "O85": [5.31, 1.71, 10.94], "O86": [12.09, 8.89, 5.6], "O87": [11.14, 3.01, 2.23], "O88": [7.65, 10.06, 10.59], "O89": [8.76, 4.03, 5.21], "O90": [6.98, 9.82, 2.01], "O91": [10.12, 12.27, 1.84], "O92": [10.16, 9.41, -0.46], "O93": [1.95, 4.47, 2.39], "O94": [2.38, 6.68, 7.21], "O95": [11.57, 2.27, 5.15], "O96": [3.37, 1.61, 1.65], "O97": [11.33, 12.45, 11.13], "O98": [5.47, 12.4, 8.17], "O99": [9.84, 12.28, 7.71], "O100": [3.15, 7.27, 0.23], "O102": [8.71, 7.11, 5.12], "O103": [13.67, 8.35, 9.96], "O104": [8.13, 9.8, 7.4], "Co105": [2.6, 3.21, 1.19]}}, {"charge": "−2", "unpaired_electrons": 2, "carriers": "on or beside the defect", "lowest_of_the_charges_tried_at_fermi_levels": "above 3.20 eV", "formation_energy_in_r2scan_ev": 9.56, "correction_included_in_hse06_ev": 0.31, "bonds_of_the_added_Co": "O at 1.89, O at 1.96, O at 2.00 Å", "atoms_with_most_spin": [{"atom": "Co105", "spin": 1.99}], "other_minima": [{"uncorrected_energy_over_this_in_hse06_ev": 0.72, "unpaired_electrons": 2}, {"uncorrected_energy_over_this_in_hse06_ev": 1.46, "unpaired_electrons": 2}, {"uncorrected_energy_over_this_in_hse06_ev": 1.84, "unpaired_electrons": 4, "carriers": "some trapped elsewhere in the film"}, {"uncorrected_energy_over_this_in_hse06_ev": 2.13, "unpaired_electrons": 2, "carriers": "some trapped elsewhere in the film"}], "unpaired_electrons_tried_in_either_method": [0, 2, 4], "starts": {"HSE06": 5, "r²SCAN": 28}, "largest_force_ev_per_angstrom": 0.009, "relaxed_positions_of_atoms_that_moved_over_0.15_angstrom": {"La1": [3.75, 7.41, 5.3], "La2": [9.65, 11.24, 9.92], "La3": [10.64, 7.94, 3.87], "La4": [7.23, 8.93, 5.38], "La5": [1.35, 9.87, 3.89], "La6": [1.04, 8.61, 7.47], "La7": [1.38, 6.72, 1.76], "La8": [3.06, 9.36, 10.72], "La9": [11.35, 7.96, 10.32], "La10": [2.65, 11.93, 0.91], "La11": [4.09, 10.57, 7.26], "La12": [0.95, 0.94, 6.11], "La13": [3.01, 2.53, 10.04], "La14": [10.93, 0.82, 3.51], "La15": [5.8, 11.73, 10.57], "La16": [8.23, 11.46, 3.0], "La17": [5.36, 6.07, 11.8], "La18": [9.47, 5.63, 6.78], "La19": [6.89, 2.61, 9.3], "La20": [6.75, 8.54, 8.98], "La21": [10.66, 5.41, 1.04], "La22": [4.74, 8.85, 1.98], "La23": [5.12, 5.73, 7.83], "La24": [12.35, 4.17, 4.04], "La25": [4.8, 12.39, 3.84], "La26": [1.65, 4.54, 6.86], "La27": [11.66, 10.63, 0.87], "La28": [2.18, 6.03, 10.44], "La29": [0.99, 12.24, 9.81], "La30": [7.27, 2.54, 4.35], "La31": [8.24, 8.57, 12.44], "La32": [7.26, 6.14, 3.21], "La33": [10.58, 10.49, 6.41], "La34": [9.81, 2.12, 6.77], "La35": [8.61, 5.45, 10.22], "La36": [11.61, 3.84, 9.42], "La37": [4.32, 1.97, 6.8], "La38": [5.59, 2.46, 0.82], "La39": [7.56, 12.12, 7.08], "La40": [10.99, 2.03, 12.37], "La41": [3.78, 3.84, 3.74], "O42": [2.77, 7.87, 3.25], "O43": [6.87, 4.16, 11.3], "O44": [0.41, 1.95, 10.82], "O45": [9.74, 6.87, 11.6], "O46": [7.39, 6.12, 8.1], "O47": [11.91, 5.09, 6.23], "O48": [0.02, 11.37, 5.24], "O49": [10.61, 6.14, 8.96], "O50": [9.13, 6.93, 2.17], "O51": [5.36, 8.36, 6.86], "O52": [9.25, 3.63, 8.49], "O53": [4.78, 3.56, 8.57], "O54": [3.52, 4.33, 11.63], "O55": [4.05, 4.98, 5.75], "O56": [11.81, 6.16, 2.96], "O57": [7.13, 7.21, 10.83], "O58": [2.08, 10.58, 8.43], "O59": [6.96, 2.12, 6.81], "O60": [6.46, 1.01, 2.39], "O61": [1.91, 2.97, 5.03], "O62": [5.73, 7.66, 4.05], "O63": [1.42, 10.71, 11.71], "O64": [4.24, 10.29, 0.16], "O65": [4.89, 9.87, 9.39], "O66": [8.78, 0.73, 4.65], "O67": [3.56, 12.42, 5.84], "O68": [12.36, 9.05, 2.51], "O69": [11.21, 9.7, 8.59], "O70": [3.23, 12.61, 10.71], "O71": [0.07, 5.99, -0.22], "O72": [6.17, 7.03, 1.35], "O73": [4.41, 6.71, 9.73], "O74": [2.61, 9.33, 5.84], "O75": [9.35, 9.9, 4.43], "O76": [2.24, 2.07, 7.82], "O77": [4.98, 2.11, 4.62], "O78": [1.35, 4.36, 9.17], "O79": [11.82, 1.86, 8.09], "O80": [6.13, 4.08, 2.77], "O81": [6.48, 11.2, 5.06], "O82": [7.87, 12.78, 9.7], "O83": [10.3, 3.97, 11.41], "O84": [0.6, 11.71, 2.15], "O85": [5.3, 1.72, 10.94], "O86": [12.08, 8.87, 5.6], "O87": [11.11, 3.01, 2.23], "O88": [7.63, 10.06, 10.58], "O89": [8.82, 3.99, 5.27], "O90": [6.98, 9.83, 1.98], "O91": [10.13, 12.26, 1.85], "O92": [10.16, 9.41, -0.46], "O93": [1.92, 4.52, 2.5], "O94": [2.39, 6.68, 7.24], "O95": [11.58, 2.27, 5.15], "O96": [3.49, 1.65, 1.8], "O97": [11.32, 12.45, 11.13], "O98": [5.48, 12.38, 8.17], "O99": [9.84, 12.27, 7.72], "O100": [3.15, 7.31, 0.2], "O102": [8.71, 7.09, 5.1], "O103": [13.66, 8.42, 9.95], "O104": [8.11, 9.8, 7.41], "Co105": [2.72, 3.37, 1.13]}}]}